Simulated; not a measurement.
{"formula": "TaNb2C2", "space_group": "Immm", "property": "Bader charges", "method": {"name": "r²SCAN, with Bader's analysis of the density", "program": "our DFT code", "known_error": "In our tests on over 100 crystals, our DFT code's and VASP's mean charges of an element differed by 0.01 e in the median, and by about 0.3 e at most, in perchlorates, where our DFT code's match a calculation with all the electrons."}, "notes": ["A Bader charge is not an oxidation state: in a salt it's usually smaller, and in an alloy it also counts how the atoms share the space.", "Our own script averages the atoms' charges, and gives any maximum of the density on a bond between two like atoms of a non-metal or metalloid to those atoms.", "Electrons between the atoms, as in an electride, count as an atom's unless the density has a maximum there.", "The values leave out spin–orbit coupling."], "structure": {"cell": {"a": 3.106, "b": 4.499, "c": 9.339}, "sites": [["Ta", "2a", 0, 0, 0], ["Nb", "4i", 0, 0, 0.3243], ["C", "4j", 0.5, 0, 0.1662]], "relaxed_in": "r²SCAN", "starting_structure": "a calculated one from the Alexandria database"}, "values": {"mean_charges_e": {"Ta": 1.24, "Nb": 1.35, "C": -1.96}, "mean_basin_volumes_Å3": {"Ta": 15.3, "Nb": 13.6, "C": 11.4}}, "ground_state": {"method": "r²SCAN", "program": "our DFT code", "energy_above_hull_meV_per_atom": 42, "magnetic_order": "none"}, "run_times": {"this_property": ["Our DFT code, r²SCAN single point with Bader charges (5 atoms, 1,536 k-points): 20 s on 4 vCPUs (AMD EPYC)."]}}